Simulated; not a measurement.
{"formula": "CsCrF6", "space_group": "R-3m", "property": "magnetic ground state among collinear orders", "method": {"name": "r²SCAN+U (U = 1 eV on Cr)", "program": "dft", "known_error": "On oxides and halides with a U in our tests, it told rightly whether a magnet has a net moment or is an antiferromagnet in 158 of 184, missed measured ordered moments by 0.3 μB on average, and gave an order to 10 of 11 that really have none. Its competing phases and elements may have used any of our builds. Put on one zero, their energies agreed within 0.13 meV per atom in nine of ten, but about one magnetic run in fifty ended in another state."}, "notes": ["The moments are spins alone, and a site's is that within a sphere whose radius is about 0.4 of its atom's shortest bond.", "In our tests on five chlorides and bromides, the gap in r²SCAN with a U was up to 1.5 eV too narrow. We have tested no fluoride, whose gap may be several eV too narrow."], "caution": "Some of these results are doubtful; see the notes after them.", "values": {"magnetic_order": "ferromagnetic", "kind_of_order_is_decided_in_this_method": false, "net_moment_μB_per_formula_unit": 1.0, "magnetisation_T": 0.083, "site_moments_μB": {"Cr": 0.87}}, "structure": {"cell": {"a": 7.866, "c": 7.85}, "sites": [["Cs", "3a", 0, 0, 0], ["Cr", "3b", 0, 0, 0.5], ["F", "18h", 0.1063, 0.8937, 0.6296]], "relaxed_in": "r²SCAN+U (U = 1 eV on Cr)", "starting_structure": "a calculated one, made by putting other elements into a structure from the Materials Project or the Crystallography Open Database and relaxing it with the learned potential PET-OMat"}, "ground_state": {"method": "r²SCAN+U", "program": "dft", "energy_above_hull_meV_per_atom": 0}, "notes_on_the_results": {"notes": ["The lowest orders that were compared lie within 1 meV per magnetic atom of each other, so in this method the crystal would order only below about 10 K, if at all, unless other pairs of spins couple more strongly.", "The magnetic order is undecided, since the lowest states are too close to rank with confidence. One of them has opposed spins and no net moment, and the values are for another.", "This is the lowest state found from six collinear starts. With the full k-points, and relaxed only where that promised a gain, the best other state, in which the share of Cr–Cr pairs that are opposed is 1/3 at 5.24 Å, lies within 0.1 meV per Cr of it.", "The electrons with a U may settle in several states, and this is the lowest that a search found in this cell."]}}